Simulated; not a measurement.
{"formula": "CaAgPdF6", "space_group": "C2/c", "property": "band gap and magnetic moments under pressure", "method": {"name": "r²SCAN, from cells of slightly less and more volume with the shape and atoms relaxed, at 0 K", "program": "dft", "known_error": "In our tests of r²SCAN on nine mostly stiff crystals without moments, the gap's dE/d ln V was on average 1.0 eV from the measured one and its dE/dP 7 meV per GPa, though a soft crystal's error per GPa can be many times that, and those tests say nothing of a magnet's slopes."}, "notes": ["The remaining notes are on the crystal's structure and ground state.", "r²SCAN can choose the wrong magnetic order, or give one to a crystal that really has none."], "caution": "The crystal's structure or ground state is in some doubt; see the notes after the results.", "values": {"gap_slope_with_pressure_meV_per_GPa": -77.3, "gap_slope_with_log_volume_eV": 2.55, "least_direct_gap_slope_with_log_volume_eV": 2.51, "log_moment_slope_with_log_volume": -0.3, "hydrostatic_bulk_modulus_GPa": 33.0}, "structure": {"cell": {"a": 5.882, "b": 9.831, "c": 9.373, "beta": 90.02}, "sites": [["Ag", "4a", 0, 0, 0], ["Ca", "4e", 0, 0.3248, 0.25], ["Pd", "4e", 0, 0.6622, 0.25], ["F", "8f", 0.1434, 0.4852, 0.8631], ["F", "8f", 0.1534, 0.1926, 0.8618], ["F", "8f", 0.1824, 0.165, 0.3728]], "relaxed_in": "r²SCAN", "starting_structure": "a calculated one from the Alexandria database"}, "ground_state": {"method": "r²SCAN", "program": "dft", "energy_above_hull_meV_per_atom": 83, "band_gap_eV": 0.47, "magnetic_order": "antiferromagnetic", "kind_of_order_is_decided_in_this_method": false}, "notes_on_the_results": {"notes": ["With 2% less and more volume (steps of 0.02 in ln V), and the shape and atoms relaxed, in the same magnetic order, the pressure changes by +0.69 and −0.63 GPa, which is a bulk modulus of 33.0 GPa. Each 1% of volume changes a by −0.03%, b by −0.05% and c by 1.08%, and the angles too.", "The r²SCAN gap changes by −48 meV when squeezed and by +54 meV when stretched, so dE/d ln V is 2.55 eV and dE/dP is −77.3 meV per GPa.", "The least direct gap changes by −48 meV when squeezed and by +53 meV when stretched, so its dE/d ln V is 2.51 eV and its dE/dP is −76.2 meV per GPa.", "The integral of the spin density's size, which is 0.12 μB per atom, changes by +0.62% when squeezed and by −0.57% when stretched, so d ln m/d ln V is −0.30.", "The remaining notes are on the crystal's structure and ground state.", "The crystal's relaxation began in space group P-31c with 18 atoms in the primitive cell, and didn't keep that symmetry.", "The magnetic order is undecided, since the states that were compared may fill their orbitals differently.", "Against the structure on which the magnetic orders were first compared, the lowest one's relaxation strains the crystal by up to 2.7% and shifts atoms by up to 0.14 Å.", "Without a U, the gap in r²SCAN of a compound with moments on an open d shell can be several times too narrow."]}, "run_times": {"this_property": ["r²SCAN relaxation in a fixed cell, 7 runs (36 atoms, 72 k-points, spin-polarised): from 37 s (2 steps) to 71 s (6 steps) on 16 vCPUs (AMD EPYC), summing to 6.5 min.", "r²SCAN single point with band energies, 3 runs (36 atoms, 72 k-points, spin-polarised): from 68 s (bands at 73 k-points) to 85 s (bands at 87 k-points) on 16 vCPUs (AMD EPYC), summing to 3.7 min.", "Together these used 2.7 vCPU-hours."]}}